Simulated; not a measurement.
{"material": "SnS₂ on GeH", "family": "stacked monolayers of unlike semiconductors", "design": {"first": "GeH", "second": "SnS2"}, "what": "The band offsets of one monolayer on another. The barrier for an electron is the second sheet's conduction edge less the first's, and for a hole the first's valence edge less the second's. Where a sheet's two faces are of different elements, the one named last faces the other sheet. A polar sheet's free structure may be given either way up. No sheet's stability was tested. Structures are Cartesian, in Å.", "method": "Each free sheet is relaxed in r²SCAN+rVV10 within its structure type, after a rough relaxation in PBEsol. Its band edges against the vacuum are HSE06's, with r²SCAN's shift by spin–orbit coupling. A slightly strained common cell, relaxed in r²SCAN+rVV10, adds the dipole that joining makes. It stands for a twisted or incommensurate stack, on which the spacing and binding depend. The sheets' mixing of states and screening of each other are left out, as are excitons, and an alloy is one ordered cell. All is in VASP, without spin polarisation.", "check_against_measurements": {"summary": "No barrier for electrons was scored against a measurement in this family. Five between dichalcogenides of Mo, W or Pt were missed by 0.07 eV on average (Baranowski 2017, Li 2021, Catanzaro 2023, Zhao 2024, Zhang 2025). The one that was found for another sheet, from MoS₂ into BN, is converted from two measurements for holes that disagree (Xing 2020, Huberich 2026), and the calculation is 1.3 eV under their mean. The barrier for holes failed its check, mostly through doubtful measurements that it missed by up to 2.8 eV, as from WSe₂ into SnS₂ (Zribi 2019). It was 0.4 to 0.5 eV too small into BN from three dichalcogenides (Ulstrup 2019, Sushko 2020, Magorrian 2022), and 0.4 too large from MoSe₂ into PbI₂ (Xiao 2020). From WS₂ into GaS it is 0.97 eV, against 0.58 for stoichiometric GaS and 0.92 for a sulphur-poor film (Lu 2021). The least change below is a guess from those misses. No binding energy was checked.", "properties": {"barrier for electrons": {"bar": "unchecked", "least_change_taken_as_resolved": "0.6 eV"}}, "failed": {"barrier for holes": "an error in a change of 1.12 eV, against a bar of 0.35 and 1.07 for predicting no change, mostly through three doubtful measurements among nine"}}, "caution": "Some of these results are doubtful; see the notes after them.", "first": {"name": "GeH", "formula": "GeH", "structure_type": "a honeycomb capped on both sides", "edges_against_the_facing_vacuum_eV": {"r2SCAN": {"valence": -5.007, "conduction": -3.434}, "HSE06": {"valence": -5.224, "conduction": -3.176}, "HSE06_with_spin_orbit_shift": {"valence": -5.13, "conduction": -3.178}}, "edges_in_this_cell's_zone": ["Γ", "Γ"], "gap_eV": 1.952, "least_direct_gap_eV": 1.952, "vacuum_rise_from_far_to_facing_side_eV": -0.0, "before_relaxing": {"symbols": ["H", "Ge", "Ge", "H"], "cell": [[4.008, 0.0, 0.0], [-2.004, 3.47103, 0.0], [0.0, 0.0, 17.656641]], "positions": [[0.0, 0.0, 7.0], [0.0, 0.0, 8.51], [-0.0, 2.31402, 9.146641], [-0.0, 2.31402, 10.656641]]}, "relaxed": {"symbols": ["H", "Ge", "Ge", "H"], "cell": [[3.999243, 0.0, 0.0], [-1.999622, 3.463446, 0.0], [0.0, 0.0, 17.814581]], "positions": [[0.0, 0.0, 7.0], [0.0, 0.0, 8.537005], [0.0, 2.308964, 9.277576], [0.0, 2.308964, 10.814581]]}}, "second": {"name": "SnS2", "formula": "SnS2", "structure_type": "octahedra, like CdI₂", "edges_against_the_facing_vacuum_eV": {"r2SCAN": {"valence": -7.094, "conduction": -5.125}, "HSE06": {"valence": -7.396, "conduction": -4.936}, "HSE06_with_spin_orbit_shift": {"valence": -7.391, "conduction": -4.934}}, "edges_in_this_cell's_zone": ["0.28 Å⁻¹ from Γ", "M"], "gap_eV": 2.457, "least_direct_gap_eV": 2.74, "vacuum_rise_from_far_to_facing_side_eV": 0.0, "before_relaxing": {"symbols": ["S", "Sn", "S"], "cell": [[3.4892, 0.0, 0.0], [-1.7446, 3.021736, 0.0], [0.0, 0.0, 16.753491]], "positions": [[-0.0, 2.014491, 7.0], [0.0, 0.0, 8.376745], [1.7446, 1.007245, 9.753491]]}, "relaxed": {"symbols": ["S", "Sn", "S"], "cell": [[3.656027, 0.0, 0.0], [-1.828014, 3.166213, 0.0], [0.0, 0.0, 16.933342]], "positions": [[-0.0, 2.110808, 7.0], [-0.0, 0.0, 8.466671], [1.828014, 1.055404, 9.933342]]}}, "alignment": "type II, with electrons in SnS₂ and holes in GeH, 0.18 eV apart", "barriers_from_first_into_second_eV": {"electron": -1.776, "hole": 2.281}, "stack": {"principal_strains": [[0.0185, 0.0185], [-0.0175, -0.0175]], "spacing_A": 2.655, "rigid_binding_meV_per_A2": 8.24, "rise_of_second_sheet_by_the_dipole_eV": -0.02, "before_relaxing": {"symbols": ["H", "Ge", "Ge", "H", "H", "Ge", "Ge", "H", "H", "Ge", "Ge", "H", "H", "Ge", "Ge", "H", "H", "Ge", "Ge", "H", "H", "Ge", "Ge", "H", "H", "Ge", "Ge", "H", "S", "Sn", "S", "S", "Sn", "S", "S", "Sn", "S", "S", "Sn", "S", "S", "Sn", "S", "S", "Sn", "S", "S", "Sn", "S", "S", "Sn", "S", "S", "Sn", "S"], "cell": [[10.776281, 0.0, 0.0], [-5.388141, 9.332532, 0.0], [0.0, 0.0, 23.528923]], "positions": [[6.927609, 1.333219, 7.0], [6.927609, 1.333219, 8.537005], [4.618406, 0.888813, 9.277576], [4.618406, 0.888813, 10.814581], [6.157875, 5.332876, 7.0], [6.157875, 5.332876, 8.537005], [3.848672, 4.88847, 9.277576], [3.848672, 4.88847, 10.814581], [3.078937, 2.666438, 7.0], [3.078937, 2.666438, 8.537005], [0.769734, 2.222032, 9.277576], [0.769734, 2.222032, 10.814581], [0.0, 0.0, 7.0], [0.0, 0.0, 8.537005], [3.078937, 8.888126, 9.277576], [3.078937, 8.888126, 10.814581], [2.309203, 6.666094, 7.0], [2.309203, 6.666094, 8.537005], [-0.0, 6.221688, 9.277576], [-0.0, 6.221688, 10.814581], [-0.769734, 3.999657, 7.0], [-0.769734, 3.999657, 8.537005], [7.697343, 3.555251, 9.277576], [7.697343, 3.555251, 10.814581], [-1.539469, 7.999313, 7.0], [-1.539469, 7.999313, 8.537005], [-3.848672, 7.554907, 9.277576], [-3.848672, 7.554907, 10.814581], [-1.486048, 5.35474, 16.528923], [-3.282094, 6.391688, 15.062252], [7.494187, 4.317792, 13.595581], [2.106046, 5.35474, 16.528923], [0.31, 6.391688, 15.062252], [0.309999, 4.317792, 13.595581], [5.69814, 5.35474, 16.528923], [3.902094, 6.391688, 15.062252], [3.902093, 4.317792, 13.595581], [0.309999, 2.243896, 16.528923], [-1.486047, 3.280844, 15.062252], [9.290234, 1.206948, 13.595581], [3.902093, 2.243896, 16.528923], [2.106047, 3.280844, 15.062252], [2.106046, 1.206948, 13.595581], [7.494187, 2.243896, 16.528923], [5.69814, 3.280844, 15.062252], [5.69814, 1.206948, 13.595581], [-3.282094, 8.465584, 16.528923], [0.31, 0.17, 15.062252], [5.69814, 7.428636, 13.595581], [0.309999, 8.465584, 16.528923], [3.902094, 0.17, 15.062252], [-1.486047, 7.428636, 13.595581], [3.902093, 8.465584, 16.528923], [7.494187, 0.17, 15.062252], [2.106046, 7.428636, 13.595581]]}, "relaxed": {"symbols": ["H", "Ge", "Ge", "H", "H", "Ge", "Ge", "H", "H", "Ge", "Ge", "H", "H", "Ge", "Ge", "H", "H", "Ge", "Ge", "H", "H", "Ge", "Ge", "H", "H", "Ge", "Ge", "H", "S", "Sn", "S", "S", "Sn", "S", "S", "Sn", "S", "S", "Sn", "S", "S", "Sn", "S", "S", "Sn", "S", "S", "Sn", "S", "S", "Sn", "S", "S", "Sn", "S"], "cell": [[10.776281, 0.0, 0.0], [-5.388141, 9.332532, 0.0], [0.0, 0.0, 23.432867]], "positions": [[6.926963, 1.331767, 7.000374], [6.926969, 1.332684, 8.540263], [4.616382, 0.888026, 9.257107], [4.613637, 0.887258, 10.795754], [6.15871, 5.333181, 7.000181], [6.158179, 5.332608, 8.539937], [3.848475, 4.890661, 9.253106], [3.84808, 4.893367, 10.789597], [3.078089, 2.666303, 7.000577], [3.078664, 2.667016, 8.540552], [0.769061, 2.222645, 9.260323], [0.767776, 2.222979, 10.800649], [9e-06, -1.3e-05, 7.001405], [0.00018, -0.000116, 8.541784], [3.078812, 8.887945, 9.259848], [3.079343, 8.888021, 10.799931], [2.308029, 6.667144, 7.0], [2.309045, 6.666391, 8.539708], [0.000378, 6.221991, 9.260205], [0.000592, 6.222114, 10.800577], [-0.769143, 4.000187, 7.00062], [-0.76986, 3.999689, 8.54064], [7.697758, 3.552936, 9.254673], [7.698577, 3.549733, 10.792068], [-1.538823, 7.998662, 7.000019], [-1.539249, 7.999064, 8.539757], [-3.846487, 7.554781, 9.257991], [-3.84411, 7.555493, 10.796958], [-1.484255, 5.355106, 16.430071], [-3.282087, 6.393298, 14.942549], [7.491003, 4.324817, 13.458539], [2.105569, 5.355494, 16.431002], [0.310011, 6.391542, 14.939222], [0.310399, 4.316607, 13.447745], [5.698106, 5.35557, 16.432867], [3.901223, 6.393037, 14.94415], [3.902646, 4.311728, 13.462212], [0.310743, 2.242578, 16.430534], [-1.485548, 3.280033, 14.941353], [9.291963, 1.21026, 13.447608], [3.901157, 2.240836, 16.431799], [2.10505, 3.279782, 14.942886], [2.109301, 1.203643, 13.448326], [7.49595, 2.244649, 16.431421], [5.698547, 3.280534, 14.94749], [5.705929, 1.21061, 13.454838], [-3.283158, 8.465601, 16.430066], [0.309574, 0.170385, 14.940729], [5.691038, 7.428493, 13.452656], [0.310993, 8.463503, 16.429528], [3.902157, 0.169648, 14.940887], [-1.487263, 7.430688, 13.447479], [3.900646, 8.467792, 16.430947], [7.495154, 0.169873, 14.940498], [2.104473, 7.425529, 13.447512]]}}, "notes_on_the_results": {"warnings": ["Whatever its alignment is said to be, the junction has next to no gap, by HSE06's or r²SCAN's edges or at the k-points of the strained stack. Electrons can then cross between the sheets, which the stack's coarse k-mesh counts badly, so the dipole, the barriers and the type of alignment are unreliable."]}, "run_times": ["r²SCAN+rVV10 relaxation of a free sheet in VASP, on 8×8 k-points (4 atoms): 182 s on 16 vCPUs (Intel Xeon).", "r²SCAN and HSE06 bands of a free sheet in VASP, on 12×12 k-points (4 atoms): 106 s on 16 vCPUs (AMD EPYC).", "r²SCAN bands of a free sheet with spin–orbit coupling in VASP, on 24×24 k-points (4 atoms): 219 s on 16 vCPUs (AMD EPYC).", "r²SCAN+rVV10 relaxation of a free sheet in VASP, on 9×9 k-points (3 atoms): 256 s on 16 vCPUs (AMD EPYC).", "r²SCAN and HSE06 bands of a free sheet in VASP, on 18×18 k-points (3 atoms): 174 s on 16 vCPUs (Intel Xeon).", "r²SCAN bands of a free sheet with spin–orbit coupling in VASP, on 36×36 k-points (3 atoms): 240 s on 16 vCPUs (Intel Xeon).", "r²SCAN+rVV10 search for the stack's spacing in VASP, on 2×2 k-points (55 atoms): 2,625 s on 16 vCPUs (AMD EPYC).", "r²SCAN+rVV10 relaxation of the stack in VASP, on 2×2 k-points (55 atoms): 2,600 s on 16 vCPUs (AMD EPYC).", "r²SCAN+rVV10 energy and dipole of the stack in VASP, on 2×2 k-points (55 atoms): 873 s on 16 vCPUs (AMD EPYC).", "r²SCAN+rVV10 energy and dipole of the stack's lower sheet in VASP, on 2×2 k-points (28 atoms): 605 s on 16 vCPUs (AMD EPYC).", "r²SCAN+rVV10 energy and dipole of the stack's upper sheet in VASP, on 2×2 k-points (27 atoms): 261 s on 16 vCPUs (AMD EPYC)."]}